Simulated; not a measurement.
{"material": "amorphous SiO₂/largely crystalline HfO₂ with an oxide layer of 75% Zr and 25% La", "family": "dipole layers between amorphous silica and largely crystalline hafnia", "design": {"dopant": "La", "codopant": "Zr", "share": 75}, "added_cations_1e14_per_cm2": {"La": 1.81, "Zr": 5.44}, "method": "Learned potentials made this structure. NEP89 quenched the two films, and PET-MAD relaxed them, and then, with every mass set to 25 u, melted the middle of the stack at 5000 K, held it at 3200 K for 4.5 ps, cooled it to 1400 K in 9 ps and then to 100 K, and relaxed it. r²SCAN at 500 eV (PAW, Γ point, dipole correction) then relaxed it for up to 12 steps, towards 0.12 eV/Å. Atoms tagged 0 stayed where the potentials put them, and those tagged 2 moved as one body. The undoped stacks' and crystalline oxides' values were calculated beforehand in the DFT code, with the same PAW files. A threshold shift is the vacuum step of a blank, which is the same stack with a layer of HfO₂, less this stack's.", "check_against_measurements": "This method missed its check: for six elements, differences between mean shifts were 0.32 V off, where 0.25 was allowed and predicting no change gives 0.44. That supports a large change's direction, and not its size. The other quantities are unchecked. No measured shift was compared for Zr.", "limits": "There is no silicon channel, gate metal or fixed charge, and the layer was put at the interface by hand. The potentials have no explicit long-range electrostatics. PET-MAD's energies favour large dipoles more than r²SCAN's do, so it probably exaggerates differences between layers. The slab's free faces can set its gap. The melt's height is fixed by an assumed volume for each oxide, which the added thickness mostly repeats.", "note": "This is one small glass. Its step scatters from glass to glass by 0.6 to 1.2 V, depending on the layer, so only the mean of many is a prediction. A state's shares are as the DFT code divides it among the atoms, and another division would give other shares.", "zero_of_the_shifts": "The blank only adds HfO₂ to HfO₂, which should shift nothing, yet its vacuum step lies 0.26 ± 0.05 V from that of the stack with no layer, for an unknown cause. So the zero of these shifts is unsure by about that much, and those from the blank were mostly more negative than the measured ones. This layer's mean shift is negative from the blank and positive from the stack with no layer, so the calculation doesn't show which way it moves a threshold.", "threshold_shift_of_all_cells_V": {"mean": -0.254, "standard_error": 0.067, "cells": 128, "mean_from_the_stack_with_no_layer": 0.01}, "r2SCAN": {"vacuum_step_hafnia_less_silica_eV": -1.574, "slab_gap_eV": 4.426, "highest_filled_state_shares": {"O": 0.92, "Si": 0.03, "Hf": 0.01, "Zr": 0.0, "La": 0.04}, "lowest_empty_state_shares": {"O": 0.36, "Si": 0.01, "Hf": 0.22, "Zr": 0.38, "La": 0.04}, "threshold_shift_V": -0.255, "largest_force_left_eV_per_angstrom": 0.099, "dopants": {"La": {"effective_coordination_number": 3.99, "oxygen_bond_angstrom": 2.347, "share_of_its_oxygens_on_Si": 0.38, "share_of_its_oxygens_on_Hf": 0.5}, "Zr": {"effective_coordination_number": 4.51, "oxygen_bond_angstrom": 2.047, "share_of_its_oxygens_on_Si": 0.39, "share_of_its_oxygens_on_Hf": 0.48}}, "Si_O_Si_bridges": 42, "oxygens_on_one_Si": 12, "O_O_bonds": 0}, "structure_from_the_learned_potentials": {"cell_angstrom": [10.5, 10.5, 29.0], "elements": "O O Si O O Si O O O O Si Si O Si O O Si Si Si O Si O O O Si Si O O O O Si Si O O O O Si O O O O O Si O Si Si O Si O O O O Si O O O O O O O O Si O Si Si Si O O Si O O O O O Hf O O O O O O Hf Hf Hf Hf O Hf Hf O O O O O O O Hf O Hf O O O O O O Hf O Hf Hf O O Hf O Hf O O O O O Hf Hf Hf O O Hf O O O Hf O O O Hf Hf O O Hf O O O O Hf Hf O O Zr O Zr O O O Zr Zr O O Zr O O Zr O La O La O O O O O", "tags": "10011100110111100111001010010100011010000001010000110001011001111111010121122121211112211111222221211221122211222122111111112222111221221211222211111111111111111111111", "positions_angstrom": [[10.374, 5.324, 11.316], [4.109, 6.675, 7.241], [1.584, 4.051, 7.764], [9.061, 9.223, 14.618], [6.767, 5.981, 11.105], [0.121, 4.049, 10.317], [2.352, 7.379, 5.488], [8.678, 5.124, 7.381], [3.597, 2.058, 9.889], [9.19, 3.712, 9.53], [1.629, 8.667, 6.208], [0.354, 5.547, 12.848], [4.219, 8.687, 12.274], [1.352, 9.134, 9.26], [5.926, 10.446, 14.018], [1.655, 8.47, 7.834], [7.398, 9.168, 8.297], [2.024, 9.394, 14.598], [9.169, 9.558, 10.733], [3.38, 3.51, 12.098], [3.836, 0.393, 6.066], [2.869, 3.189, 7.296], [4.568, 5.405, 13.579], [0.127, 3.354, 7.6], [3.496, 5.113, 12.362], [7.943, 5.652, 6.017], [7.91, 9.407, 5.197], [10.316, 9.043, 9.714], [6.96, 10.434, 7.377], [2.231, 8.408, 10.418], [5.672, 6.67, 7.661], [6.789, 10.482, 5.756], [5.194, 10.15, 5.516], [1.811, 0.208, 9.095], [2.438, 0.15, 11.717], [5.534, 3.272, 6.422], [9.897, 8.52, 13.424], [0.074, 8.82, 5.72], [6.182, 8.06, 8.356], [6.534, 6.389, 6.329], [7.602, 4.289, 5.145], [2.514, 9.981, 5.814], [3.943, 3.288, 6.067], [4.217, 10.004, 9.956], [9.007, 8.393, 5.923], [3.319, 9.374, 11.178], [3.984, 0.674, 7.671], [2.973, 6.073, 6.235], [8.116, 2.613, 7.048], [3.692, 1.853, 5.312], [0.576, 2.8, 11.213], [1.427, 4.391, 9.367], [9.042, 3.619, 7.896], [3.614, 4.779, 5.412], [7.008, 1.477, 5.112], [4.207, 5.738, 10.993], [8.846, 6.849, 5.37], [2.008, 5.598, 12.848], [7.308, 4.5, 15.015], [8.65, 8.45, 7.521], [5.913, 5.393, 8.629], [3.395, 0.644, 9.146], [9.593, 0.432, 11.434], [4.584, 0.788, 13.702], [4.376, 2.598, 11.192], [5.668, 5.169, 10.289], [8.984, 8.562, 12.04], [5.584, 3.553, 10.636], [7.038, 2.917, 5.882], [7.806, 9.558, 9.826], [1.665, 5.462, 6.986], [4.809, 1.367, 12.181], [0.51, 6.043, 23.882], [7.084, 9.865, 19.449], [2.545, 4.47, 19.776], [8.15, 7.784, 21.873], [5.429, 0.789, 22.068], [5.332, 5.781, 16.408], [8.194, 2.532, 23.828], [9.413, 9.445, 20.292], [0.504, 2.543, 23.887], [5.389, 9.428, 18.482], [2.662, 7.77, 19.689], [10.262, 6.014, 18.158], [5.361, 6.083, 18.516], [0.502, 9.546, 23.888], [6.902, 4.284, 23.455], [8.068, 7.914, 19.666], [4.553, 0.811, 18.396], [7.126, 2.184, 19.326], [0.374, 2.855, 16.248], [6.237, 4.509, 19.435], [8.15, 4.281, 21.87], [8.194, 9.529, 23.833], [5.429, 4.289, 22.065], [1.652, 7.794, 23.459], [0.179, 0.791, 22.071], [2.888, 0.895, 19.622], [2.9, 7.8, 21.872], [4.079, 2.553, 20.251], [10.208, 4.364, 13.771], [8.15, 0.78, 21.875], [5.429, 7.792, 22.067], [9.483, 2.533, 20.232], [5.327, 2.768, 18.616], [0.177, 7.793, 22.072], [4.314, 2.539, 22.354], [6.9, 7.784, 23.458], [6.999, 7.606, 14.728], [5.789, 2.944, 16.74], [1.65, 0.794, 23.462], [8.199, 6.028, 23.828], [9.565, 2.538, 22.356], [6.072, 7.714, 19.526], [5.753, 2.537, 23.882], [2.945, 9.545, 23.832], [1.207, 4.536, 18.142], [9.818, 0.706, 18.18], [8.126, 4.06, 19.746], [7.508, 6.256, 15.985], [0.336, 2.601, 18.293], [1.177, 1.813, 14.007], [3.939, 4.432, 18.314], [8.494, 0.713, 19.767], [2.901, 4.292, 21.869], [2.95, 6.044, 23.823], [2.948, 2.547, 23.831], [9.567, 6.038, 22.356], [4.381, 2.124, 14.615], [9.407, 8.053, 18.081], [3.994, 6.128, 20.208], [9.563, 9.54, 22.359], [6.899, 0.784, 23.459], [1.42, 6.206, 19.971], [5.757, 6.037, 23.879], [4.317, 6.04, 22.35], [9.106, 6.003, 20.021], [0.179, 4.288, 22.071], [1.604, 2.573, 19.891], [7.405, 6.43, 17.988], [1.655, 4.291, 23.457], [4.313, 9.541, 22.358], [5.752, 9.537, 23.886], [2.9, 0.798, 21.876], [0.819, 1.149, 12.189], [2.073, 1.508, 17.654], [2.271, 2.128, 15.596], [3.199, 0.048, 14.333], [3.066, 3.988, 15.629], [9.197, 3.982, 18.082], [9.238, 3.553, 15.286], [7.494, 10.37, 15.234], [2.666, 7.956, 14.766], [8.318, 1.72, 15.192], [5.182, 3.976, 15.216], [9.51, 5.726, 16.243], [1.274, 9.873, 15.982], [0.41, 9.408, 17.741], [1.671, 9.633, 19.27], [6.015, 7.414, 12.669], [3.997, 7.757, 18.043], [2.807, 6.28, 16.149], [10.33, 6.953, 13.52], [4.014, 9.537, 20.188], [0.822, 9.406, 13.413], [6.528, 9.761, 16.843], [1.318, 7.413, 17.703]]}, "structure_after_r2SCAN": {"cell_angstrom": [10.5, 10.5, 29.0], "elements": "O O Si O O Si O O O O Si Si O Si O O Si Si Si O Si O O O Si Si O O O O Si Si O O O O Si O O O O O Si O Si Si O Si O O O O Si O O O O O O O O Si O Si Si Si O O Si O O O O O Hf O O O O O O Hf Hf Hf Hf O Hf Hf O O O O O O O Hf O Hf O O O O O O Hf O Hf Hf O O Hf O Hf O O O O O Hf Hf Hf O O Hf O O O Hf O O O Hf Hf O O Hf O O O O Hf Hf O O Zr O Zr O O O Zr Zr O O Zr O O Zr O La O La O O O O O", "tags": "10011100110111100111001010010100011010000001010000110001011001111111010121122121211112211111222221211221122211222122111111112222111221221211222211111111111111111111111", "positions_angstrom": [[10.439, 5.298, 11.3], [4.109, 6.675, 7.241], [1.584, 4.051, 7.764], [9.426, 9.157, 14.64], [6.859, 5.926, 11.068], [0.148, 4.032, 10.29], [2.352, 7.379, 5.488], [8.678, 5.124, 7.381], [3.656, 2.041, 9.872], [9.202, 3.708, 9.528], [1.629, 8.667, 6.208], [0.491, 5.462, 12.81], [4.313, 8.621, 12.18], [1.376, 9.121, 9.261], [6.199, 10.268, 13.736], [1.655, 8.47, 7.834], [7.398, 9.168, 8.297], [2.282, 9.35, 14.412], [9.207, 9.543, 10.738], [3.601, 3.436, 12.132], [3.836, 0.393, 6.066], [2.869, 3.189, 7.296], [4.708, 5.423, 13.537], [0.127, 3.354, 7.6], [3.643, 5.056, 12.338], [7.943, 5.652, 6.017], [7.91, 9.407, 5.197], [10.342, 9.04, 9.71], [6.96, 10.434, 7.377], [2.264, 8.374, 10.396], [5.672, 6.67, 7.661], [6.789, 10.482, 5.756], [5.194, 10.15, 5.516], [1.828, 0.203, 9.125], [2.598, 0.133, 11.653], [5.534, 3.272, 6.422], [10.121, 8.451, 13.366], [0.074, 8.82, 5.72], [6.182, 8.06, 8.356], [6.534, 6.389, 6.329], [7.602, 4.289, 5.145], [2.514, 9.981, 5.814], [3.943, 3.288, 6.067], [4.268, 9.94, 9.865], [9.007, 8.393, 5.923], [3.4, 9.316, 11.106], [3.984, 0.674, 7.671], [2.973, 6.073, 6.235], [8.116, 2.613, 7.048], [3.692, 1.853, 5.312], [0.64, 2.768, 11.14], [1.45, 4.401, 9.353], [9.042, 3.619, 7.896], [3.614, 4.779, 5.412], [7.008, 1.477, 5.112], [4.285, 5.66, 10.943], [8.846, 6.849, 5.37], [2.142, 5.497, 12.807], [7.555, 4.484, 14.796], [8.65, 8.45, 7.521], [5.913, 5.393, 8.629], [3.422, 0.623, 9.147], [9.629, 0.411, 11.448], [4.874, 0.675, 13.526], [4.528, 2.548, 11.128], [5.747, 5.128, 10.261], [9.104, 8.528, 12.048], [5.715, 3.504, 10.553], [7.038, 2.917, 5.882], [7.829, 9.521, 9.843], [1.665, 5.462, 6.986], [5.036, 1.282, 12.018], [0.824, 6.046, 23.65], [7.414, 9.859, 19.139], [2.845, 4.469, 19.559], [8.464, 7.787, 21.641], [5.743, 0.792, 21.836], [5.633, 5.756, 16.203], [8.508, 2.536, 23.596], [9.715, 9.447, 20.069], [0.818, 2.546, 23.655], [5.661, 9.409, 18.277], [2.962, 7.762, 19.472], [10.519, 6.041, 17.873], [5.667, 6.08, 18.307], [0.816, 9.549, 23.656], [7.216, 4.287, 23.223], [8.367, 7.921, 19.437], [4.862, 0.816, 18.195], [7.426, 2.185, 19.146], [0.667, 2.773, 16.057], [6.547, 4.512, 19.229], [8.464, 4.285, 21.638], [8.508, 9.532, 23.602], [5.743, 4.292, 21.833], [1.966, 7.797, 23.227], [0.493, 0.794, 21.839], [3.189, 0.893, 19.4], [3.214, 7.803, 21.64], [4.377, 2.563, 20.035], [10.378, 4.266, 13.72], [8.464, 0.784, 21.643], [5.743, 7.795, 21.835], [9.801, 2.547, 19.989], [5.642, 2.765, 18.427], [0.491, 7.797, 21.84], [4.628, 2.543, 22.122], [7.214, 7.788, 23.226], [7.298, 7.671, 14.552], [6.166, 2.97, 16.578], [1.964, 0.797, 23.23], [8.513, 6.031, 23.596], [9.879, 2.541, 22.125], [6.38, 7.717, 19.326], [6.067, 2.54, 23.65], [3.259, 9.548, 23.601], [1.449, 4.539, 17.957], [10.126, 0.696, 17.977], [8.437, 4.059, 19.492], [7.741, 6.246, 15.762], [0.639, 2.59, 18.091], [1.404, 1.716, 13.847], [4.231, 4.435, 18.092], [8.796, 0.711, 19.538], [3.215, 4.295, 21.637], [3.264, 6.047, 23.591], [3.262, 2.55, 23.599], [9.881, 6.041, 22.124], [4.782, 1.982, 14.49], [9.691, 8.066, 17.85], [4.322, 6.124, 19.99], [9.877, 9.544, 22.128], [7.213, 0.787, 23.228], [1.766, 6.21, 19.794], [6.071, 6.041, 23.647], [4.631, 6.044, 22.119], [9.425, 5.984, 19.758], [0.493, 4.292, 21.839], [1.912, 2.571, 19.688], [7.7, 6.432, 17.768], [1.969, 4.294, 23.225], [4.627, 9.544, 22.126], [6.066, 9.54, 23.654], [3.214, 0.801, 21.644], [0.938, 1.099, 12.068], [2.375, 1.478, 17.479], [2.54, 2.005, 15.414], [3.477, -0.014, 14.166], [3.38, 3.844, 15.458], [9.417, 3.892, 17.758], [9.423, 3.448, 15.242], [7.741, 10.229, 15.024], [2.892, 7.909, 14.626], [8.531, 1.618, 15.04], [5.482, 3.874, 15.02], [9.742, 5.736, 16.04], [1.596, 9.923, 15.788], [0.705, 9.4, 17.519], [1.981, 9.621, 19.046], [6.213, 7.481, 12.537], [4.3, 7.735, 17.83], [3.136, 6.177, 15.933], [10.51, 6.885, 13.464], [4.325, 9.536, 19.973], [1.05, 9.318, 13.256], [6.719, 9.705, 16.595], [1.597, 7.4, 17.477]]}, "run_times": ["melt and quench of 2 cells with the learned potential PET-MAD, 64 runs (167 atoms): 2,457 to 5,868 s each on 4 vCPUs (AMD EPYC, Intel Xeon).", "r²SCAN relaxation, 128 runs (167 atoms): 83 to 925 s each on 16 vCPUs (AMD EPYC, Intel Xeon).", "HSE06 single point, 4 runs (167 atoms): 431 to 597 s each on 16 vCPUs (AMD EPYC)."]}